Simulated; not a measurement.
{"formula": "RbCaI3", "space_group": "Cmcm", "property": "spin–orbit splittings at the band edges", "method": {"name": "r²SCAN with spin–orbit coupling", "program": "dft", "known_error": "In our tests on 11 semiconductors with no atom heavier than tellurium, r²SCAN's split-off energies were typically 5% under the measured ones (in Carrier and Wei, arXiv:cond-mat/0403409), while its gaps are usually too narrow, and its spin splittings have had only one test against measurement (Sakano et al., arXiv:1205.3005)."}, "notes": ["The bands, and so the gap, were made self-consistent with spin–orbit coupling, with no atom moved.", "The crystal has an inversion, which with time reversal keeps every level twofold, so no band's spins are split.", "Coordinates of k are in the reciprocal axes of the conventional cell.", "The remaining notes are on the crystal's structure and ground state.", "The gap of a halide in r²SCAN+rVV10 is typically 25 to 35% too narrow, by our tests.", "With spin–orbit coupling a gap in r²SCAN+rVV10 is usually too narrow, so it needn't be nearer the real one than the gap without."], "caution": "Some of these results are doubtful; see the notes after them.", "values": {"r²SCAN_gap_without_the_coupling_eV": 4.02, "r²SCAN_gap_with_the_coupling_eV": 3.74, "valence_top_at": "Γ", "conduction_bottom_at": "zone-boundary point k = (0, 1, 0)", "valence_spin_splitting_meV": 0, "valence_spin_splitting_coefficient_α_eV_Å": 0, "conduction_spin_splitting_meV": 0, "conduction_spin_splitting_coefficient_α_eV_Å": 0}, "structure": {"cell": {"a": 4.579, "b": 15.204, "c": 11.758}, "sites": [["Rb", "4c", 0, 0.2519, 0.25], ["Ca", "4a", 0, 0, 0], ["I", "4c", 0, 0.9374, 0.25], ["I", "8f", 0, 0.3635, 0.5504]], "relaxed_in": "r²SCAN+rVV10", "starting_structure": "a calculated one from the Alexandria database"}, "ground_state": {"method": "r²SCAN+rVV10", "program": "dft", "energy_above_hull_meV_per_atom": 0, "magnetic_order": "none"}, "notes_on_the_results": {"notes": ["Without the coupling, the valence edge at Γ has three levels within 108 meV. With it, the second pair of levels there lies 61 meV lower than the first, and the third 426 meV lower. The closest fit to one threefold level has a split-off energy of 387 meV. That doesn't count as a value, since without the coupling another level lies only 239 meV beyond them, and may be among those pairs.", "Without the coupling, the conduction edge isn't a threefold level that lies clear of the other bands, so it gets no split-off energy."]}, "run_times": {"this_property": ["r²SCAN single point, 2 runs (10 atoms): 9 s (24 k-points) and 15 s (96 k-points) on 4 vCPUs (Intel Xeon).", "r²SCAN single point with band energies, 2 runs (10 atoms, 24 k-points): 10 s (bands at 8 k-points) and 21 s (bands at 49 k-points) on 4 vCPUs (Intel Xeon).", "r²SCAN+SOC single point with band energies (10 atoms, 24 k-points, with a search for the band edges over many further k-points): 8 s on 16 vCPUs (AMD EPYC).", "Together these used 5.8 vCPU-minutes."]}}